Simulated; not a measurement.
{"formula": "MgZn2Ga3", "space_group": "R-3m", "property": "orbital make-up of the electronic states", "method": {"name": "r²SCAN, with Löwdin's projections of the states", "program": "our DFT code", "known_error": "In our tests on 61 crystals, our DFT code and VASP agreed within 0.05 eV on a centre and 1 point on a share nine times in ten, but another choice of orbitals often changes a share by 10 to 60% of itself, and typically moves a centre by 0.1 eV, or by 0.3 for an early metal's d and 0.7 for a metal's p."}, "notes": ["Our DFT code projects the states on free atoms' orbitals, made orthogonal by Löwdin's method, and our own script averages over energy, so counts and shares are approximate.", "A shell's centre is the mean energy of the middle 80% of its filled states, over all its element's atoms, and its marks are the means around their 10% and 90% points. Its count includes its share of the bonds, so a formally empty shell has one too.", "In our tests against measurement (in arXiv:1505.05245 and arXiv:2007.11150), r²SCAN put the d states of Zn and Cd 1.6 to 3.2 eV too high.", "Energies are from the Fermi level, and states are counted down to −17 eV. A shell may have gaps between its marks, so its centre is a mean and needn't be a level. Weight in a distant band can pull a mark far out, and the centre too.", "Densities of states are of both spins, and are converged to about 5%, except beside narrow peaks and in dips. Those at the Fermi level are averaged over about 0.1 eV, so beside a steep edge they take in its tail.", "The rest of the states lies in shells that aren't named, such as most elements' outer s, or in no orbital, as between the atoms. Most metals' empty p shells aren't projected on, so their neighbours' counts and shares take in part of that weight."], "caution": "The crystal's structure or ground state is in some doubt; see the notes after the results.", "structure": {"cell": {"a": 5.424, "c": 24.568}, "sites": [["Mg", "6c", 0, 0, 0.1953], ["Zn", "3a", 0, 0, 0], ["Zn", "9e", 0.5, 0, 0], ["Ga", "18h", 0.1651, 0.8349, 0.5721]], "relaxed_in": "r²SCAN", "starting_structure": "a calculated one from the Alexandria database"}, "values": {"filled_shells": {"Zn 3d": {"electrons_per_atom": 10.0, "centre_eV": -7.88, "lower_mark_eV": -8.4, "upper_mark_eV": -7.4}, "Ga 4s": {"electrons_per_atom": 1.3, "centre_eV": -6.18, "lower_mark_eV": -10.1, "upper_mark_eV": -1.3}, "Ga 4p": {"electrons_per_atom": 2.6, "centre_eV": -3.9, "lower_mark_eV": -8.6, "upper_mark_eV": -0.8}}, "states_at_the_fermi_level_per_eV_per_atom": 0.31, "mean_states_per_eV_per_atom_in_ranges_from_the_fermi_level": {"−1.5 to 0 eV": 0.31, "−0.3 to 0 eV": 0.32, "0 to 0.3 eV": 0.28, "0 to 1.5 eV": 0.33}, "shares_at_the_fermi_level_percent": {"Ga 4p": 54, "Ga 4s": 16, "Zn 3d": 1, "the rest": 29}, "states_at_the_fermi_level_per_eV_per_atom_of_its_element": {"Zn 3d": 0.01, "Ga 4s": 0.097, "Ga 4p": 0.34}}, "ground_state": {"method": "r²SCAN", "program": "our DFT code", "energy_above_hull_meV_per_atom": 95, "magnetic_order": "none"}, "notes_on_the_results": {"notes": ["Within 1.5 eV of the Fermi level the density of states, per eV and atom and averaged over about 0.1 eV, is highest (0.37) at +0.65 eV. Within 1.5 eV of the Fermi level it is lowest (0.27) at +0.15 eV.", "The remaining notes are on the crystal's structure and ground state.", "The crystal's relaxation moved far from the starting structure."]}, "run_times": {"this_property": ["Our DFT code, r²SCAN single point with density of states (12 atoms, 8×8×8 k-mesh, 14×14×14 k-mesh for the density of states): 19 s on 16 vCPUs (AMD EPYC)."]}}